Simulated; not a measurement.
{"formula": "LiHF2", "space_group": "R-3m", "property": "effective masses", "method": {"name": "r²SCAN without spin–orbit coupling or phonons, as the bare bands' conductivity masses, averaged over each edge's carriers at 300 K", "program": "The DFT code and BoltzTraP2 26.3.1", "known_error": "We have no test on bands as narrow as its holes', whose masses depend strongly on the functional, and whose real carriers often hop as small polarons, while in our tests the electrons' masses of 12 semiconductors were 8% off HSE06's."}, "notes": ["A carrier's mass is the harmonic mean over directions.", "The distance to the next band is the least at one k-point, among the states within 0.1 eV of the edge.", "Coordinates of k are in the reciprocal axes of the conventional cell.", "The remaining notes are on the crystal's structure and ground state.", "The gap of a halide in r²SCAN is typically 25 to 35% too narrow, by our tests."], "values": {"electron_mass_mₑ": 0.75, "electron_masses_by_direction_mₑ": {"in the ab plane": 0.74, "along c": 0.79}, "electron_density_of_states_mass_mₑ": 0.75, "effective_density_of_conduction_states_at_300_K_per_cm3": 1.6e+19, "conduction_bottom_at": "Γ", "distance_to_the_next_conduction_band_eV": 4.84, "hole_mass_mₑ": 4.5, "hole_masses_by_direction_mₑ": {"in the ab plane": 4.2, "along c": 5.2}, "hole_density_of_states_mass_mₑ": 14, "effective_density_of_valence_states_at_300_K_per_cm3": 1.3e+21, "valence_top_at": "zone-boundary point k = (0, 0, 1.5)", "distance_to_the_next_valence_band_eV": 0.0}, "structure": {"cell": {"a": 2.959, "c": 13.106}, "sites": [["Li", "3a", 0, 0, 0], ["H", "3b", 0, 0, 0.5], ["F", "6c", 0, 0, 0.4134]], "relaxed_in": "r²SCAN", "starting_structure": "a calculated one from the Materials Project"}, "ground_state": {"method": "r²SCAN", "program": "dft", "energy_above_hull_meV_per_atom": 0, "magnetic_order": "none"}, "notes_on_the_results": {"notes": ["Two bands meet at the valence top."]}, "run_times": {"this_property": ["r²SCAN single point with band energies, 6 runs (4 atoms, 256 k-points): from 3 s (bands at 168 k-points) to 6 s (bands at 320 k-points) on 4 vCPUs (AMD EPYC), summing to 29 s.", "BoltzTraP2, band interpolation and Boltzmann transport (4 atoms, 6 bands, 684 irreducible k-points): 27 s on 4 vCPUs (AMD EPYC).", "Together these used 3.7 vCPU-minutes."]}}